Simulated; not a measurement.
{"formula": "Cs2MgGeTe4", "space_group": "I-42m", "property": "electric field gradients and quadrupole couplings", "method": {"name": "r²SCAN+rVV10", "program": "dft", "known_error": "In our tests on 74 crystals, 83 quadrupole couplings of various elements lay typically 10% from the measured ones, and within 25% four times in five, though small ones can be far off."}, "notes": ["The gradients are for atoms at rest. Vzz is the tensor's principal value of largest size. A coupling is the size of eQVzz/h, for the isotope's tabulated quadrupole moment Q (Stone, IAEA, INDC(NDS)-0833, 2021).", "Spin–orbit coupling is left out, which can move the gradients at and beside Te. In our tests it moved some heavy elements' by next to nothing, and Bi's in Bi₂Se₃ by over half.", "The remaining notes are on the crystal's structure and ground state.", "Without spin–orbit coupling, a narrow gap in r²SCAN+rVV10 of a compound of Sb, Te, Hg or Tl can be too wide as well as too narrow.", "With spin–orbit coupling a gap in r²SCAN+rVV10 is usually too narrow, so it needn't be nearer the real one than the gap without."], "structure": {"cell": {"a": 9.08, "c": 7.295}, "sites": [["Cs", "4c", 0, 0.5, 0], ["Mg", "2a", 0, 0, 0], ["Ge", "2b", 0, 0, 0.5], ["Te", "8i", 0.1576, 0.1576, 0.2725]], "relaxed_in": "r²SCAN+rVV10", "starting_structure": "a calculated one from the Alexandria database"}, "values": {"sites": {"Cs": {"Vzz_1e21_V_per_m2": 9.59, "asymmetry": 0.36, "isotope": "133Cs", "quadrupole_coupling_size_MHz": 0.795, "highest_NQR_line_MHz": 0.168}, "Mg": {"Vzz_1e21_V_per_m2": -0.77, "asymmetry": 0.0, "Vzz_axis": "along c", "isotope": "25Mg", "quadrupole_coupling_size_MHz": 3.71, "highest_NQR_line_MHz": 1.11}, "Ge": {"Vzz_1e21_V_per_m2": -0.66, "asymmetry": 0.0, "isotope": "73Ge", "quadrupole_coupling_size_MHz": 3.13, "highest_NQR_line_MHz": 0.521}, "Te": {"Vzz_1e21_V_per_m2": 55.3, "asymmetry": 0.29}}}, "ground_state": {"method": "r²SCAN+rVV10", "program": "dft", "energy_above_hull_meV_per_atom": 4, "magnetic_order": "none"}, "run_times": {"this_property": ["r²SCAN+rVV10 single point with electric field gradients (8 atoms, 5×5×5 k-mesh): 27 s on 4 vCPUs (Intel Xeon)."]}}